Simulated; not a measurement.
{"formula": "BaPdF5", "space_group": "C2/c", "property": "surface energy and band edges", "of": {"face": "(1 1 0)", "termination": "Ba, with F at 0.35 Å beneath it as cut"}, "method": {"name": "r²SCAN on a slab", "program": "dft"}, "notes": ["The cut parts a slightly buckled plane of atoms, and a face that ends in the whole plane can have very different values.", "The cut breaks 18.2 Ba–F (2.74 to 2.83 Å) bonds per nm², for the two new faces together.", "The slab is bare and stoichiometric. A learned potential (PET-OMat) chose its cut and starting positions, from which r²SCAN relaxed it.", "The remaining notes are on the crystal's structure and ground state.", "r²SCAN can choose the wrong magnetic order, or give one to a crystal that really has none."], "caution": "Some of these results are doubtful; see the notes after them.", "structure": {"cell": {"a": 8.853, "b": 5.747, "c": 8.896, "beta": 114.31}, "sites": [["Ba", "4e", 0, 0.4901, 0.25], ["Pd", "4a", 0, 0, 0], ["F", "4e", 0, 0.9824, 0.25], ["F", "8f", 0.1242, 0.2919, 0.5508], ["F", "8f", 0.1924, 0.194, 0.1148]], "relaxed_in": "r²SCAN", "starting_structure": "a calculated one from the Alexandria database", "slab": {"atoms": 42, "thickness_A": 14.0, "surface_cell": {"a": 5.28, "b": 8.64, "gamma": 104.8}}}, "values": {"surface_energy_J_per_m2": null, "ionisation_energy_eV": null, "electron_affinity_eV": null}, "ground_state": {"method": "r²SCAN", "program": "dft", "energy_above_hull_meV_per_atom": 15, "magnetic_order": "antiferromagnetic"}, "notes_on_the_results": {"notes": ["The slab, or the cell that it's set against, may not have kept the crystal's state of spins and orbitals. More than 3.5 Å below the face, neighbouring atoms move 0.5 Å against each other as the slab relaxes, so it may no longer be a piece of this crystal. So its figures are unreliable, and none is given as a value.", "The remaining notes are on the crystal's structure and ground state.", "Another structure of this formula, one built by analogy with a form of HgPdF₅, in space group P-1, lies 13 meV per atom below the crystal.", "Without a U, the gap in r²SCAN of a compound with moments on an open d shell can be several times too narrow."], "on_the_method": {"known_error": "None applies, since it gives no value."}}, "run_times": {"this_property": ["The learned potential PET-OMat, first guess at the structure, which DFT may not use (14 atoms): 14 s on 4 vCPUs (AMD EPYC).", "The learned potential PET-OMat, screening and relaxations of candidate slabs, 3 runs (at most 96 atoms): from 2.1 min (1 face) to 7.8 min (13 faces) on 16 vCPUs (AMD EPYC), summing to 14 min.", "r²SCAN relaxation in a fixed cell, 7 runs (spin-polarised, cell with vacuum): from 52 s (42 atoms, 8 k-points, 8 steps) to 14 min (112 atoms, 21 k-points, 9 steps) on 16 vCPUs, summing to 27 min.", "r²SCAN single point, 3 runs: from 32 s (14 atoms, 192 k-points) to 2.1 min (42 atoms, 20 k-points, spin-polarised, cell with vacuum) on 4 vCPUs, summing to 4.4 min.", "r²SCAN single point, 8 runs: from 18 s (14 atoms, 192 k-points, spin-polarised) to 17 min (112 atoms, 40 k-points, spin-polarised, cell with vacuum) on 16 vCPUs (AMD EPYC), summing to 26 min.", "r²SCAN single point with band energies, 2 runs (spin-polarised, cell with vacuum): 3.2 min (70 atoms, 20 k-points, bands at 29 k-points) and 17 min (112 atoms, 40 k-points, bands at 22 k-points) on 16 vCPUs (AMD EPYC).", "r²SCAN single point with band energies (14 atoms, 48 k-points, bands at 1 k-point, spin-polarised): 22 s on 4 vCPUs (AMD EPYC).", "HSE06 single point with band energies (14 atoms, 48 k-points, bands at 5 k-points, spin-polarised): 59 s on 16 vCPUs (AMD EPYC).", "HSE06 single point, 2 runs (spin-polarised, cell with vacuum): 2.6 min (42 atoms, 6 k-points) and 23 min (70 atoms, 8 k-points) on 16 vCPUs (AMD EPYC).", "Together these used 31 vCPU-hours.", "These runs were for 3 cuts of its faces together."]}}